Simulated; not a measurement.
{"formula": "Al6(BO3)5F3", "space_group": "P6_3/m", "property": "Seebeck coefficient against doping and temperature", "of": {"carriers": "holes"}, "method": {"name": "Boltzmann equation at a constant relaxation time, on HSE06's bands with spin–orbit coupling, as our own script fitted them to its levels and r²SCAN's", "program": "The DFT code and BoltzTraP2 26.3.1", "known_error": "In our only tests with gaps over 1 eV in r²SCAN, on three oxides and TiCoSb, whose gaps reach 2.2 eV, it fell short of all 14 measured coefficients, typically by a third. Our checks add no k-points between the lines that a note describes, so a value can occasionally be off by several times what they show, above all where many bands cross near an edge, as in a supercell."}, "notes": ["Each mass is that of one parabolic band with as many holes and the same conductivity or Seebeck coefficient.", "The values without an axis are for grains of all orientations side by side.", "While one sign of carrier conducts, the coefficient depends on how the relaxation time changes with energy, and not on its length. The second set of values has scattering in proportion to the density of states, which in doped crystals missed measurements by more, nearly always falling short, and sometimes had the wrong sign.", "Doping only moves the Fermi level in the static crystal's bands, which is crude at 10²¹ per cm³. Phonon drag and polarons are left out, and whether the crystal can be so doped or so heated isn't calculated.", "The remaining notes are on the crystal's structure and ground state.", "The gap in r²SCAN is typically 20 to 30% too narrow, by our tests."], "caution": "Some of these results are doubtful; see the notes after them.", "values": {"net_doping_per_cm3": [1e+18, 1e+19, 1e+20, 1e+21], "seebeck_coefficient_microvolt_per_K": {"300 K": [740, 542, 345, 160], "600 K": [823, 625, 427, 232], "900 K": [859, 660, 462, 264]}, "seebeck_coefficient_with_scattering_by_density_of_states_microvolt_per_K": {"300 K": [688, 490, 293, 106], "600 K": [794, 595, 398, 208], "900 K": [846, 648, 450, 256]}, "seebeck_coefficient_by_axis_microvolt_per_K": {"a": {"300 K": [727, 529, 333, 160], "600 K": [849, 651, 454, 264], "900 K": [900, 702, 503, 308]}, "c": {"300 K": [744, 545, 348, 160], "600 K": [814, 616, 418, 221], "900 K": [842, 643, 445, 245]}}, "conductivity_over_relaxation_time_1e18_per_ohm_m_s": {"300 K": [0.0044, 0.044, 0.43, 3.6], "600 K": [0.0026, 0.026, 0.26, 2.4], "900 K": [0.002, 0.02, 0.2, 1.9]}, "conductivity_over_relaxation_time_by_axis_1e18_per_ohm_m_s": {"a": {"300 K": [0.0016, 0.016, 0.15, 1.2], "600 K": [0.00096, 0.0096, 0.096, 0.9], "900 K": [0.00086, 0.0086, 0.086, 0.84]}, "c": {"300 K": [0.01, 0.1, 1.0, 8.5], "600 K": [0.0058, 0.058, 0.58, 5.3], "900 K": [0.0042, 0.042, 0.41, 3.9]}}, "fermi_level_below_the_valence_band_top_eV": {"300 K": [-0.17, -0.11, -0.05, 0.02], "600 K": [-0.4, -0.28, -0.16, -0.03], "900 K": [-0.64, -0.46, -0.29, -0.1]}, "conductivity_mass_in_electron_masses": {"300 K": [6.3, 6.4, 6.5, 7.8], "600 K": [11, 11, 11, 12], "900 K": [14, 14, 14, 15]}, "seebeck_mass_in_electron_masses": {"300 K": [6.7, 6.7, 6.7, 6.7], "600 K": [6.4, 6.4, 6.4, 6.3], "900 K": [5.6, 5.6, 5.6, 5.5]}, "highest_power_factor_over_relaxation_time_1e10_W_per_m_K2_s": {"300 K": 9.4, "600 K": 13, "900 K": 13}, "doping_at_that_power_factor_per_cm3": {"300 K": 8e+20, "600 K": 1e+21, "900 K": 1e+21}, "seebeck_coefficient_at_that_power_factor_microvolt_per_K": {"300 K": 174, "600 K": 232, "900 K": 264}, "gap_of_these_bands_eV": 8.22}, "structure": {"cell": {"a": 8.558, "c": 8.172}, "sites": [["Al", "12i", 0.0152, 0.3525, 0.0753], ["B", "4f", "1/3", "2/3", 0.5543], ["B", "6h", 0.2335, 0.231, 0.25], ["O", "6h", 0.3029, 0.1167, 0.25], ["O", "12i", 0.0884, 0.8035, 0.1017], ["O", "12i", 0.1501, 0.561, 0.5545], ["F", "6h", 0.1128, 0.5001, 0.25]], "relaxed_in": "r²SCAN", "starting_structure": "a measured one from the Crystallography Open Database"}, "ground_state": {"method": "r²SCAN", "program": "dft", "energy_above_hull_meV_per_atom": 0, "magnetic_order": "none"}, "notes_on_the_results": {"notes": ["The holes are so heavy that they may hop rather than move in bands, which the calculation assumes.", "The bands are r²SCAN's, corrected by a fit to HSE06's own levels at 33 k-points. Near the edges the fit misses a point that is left out of it by about 2 meV, on average.", "The bands have a gap of 8.22 eV, against a gap of 7.03 eV in r²SCAN with spin–orbit coupling.", "Within 0.3 eV of their top, the valence bands have maxima at M (3 valleys), at K (2 valleys, 0.05 eV lower), at K (one valley, 0.08 eV lower), at K (2 valleys, 0.09 eV lower) and further off at other points. Valleys with a barrier of under 15 meV between them count as one. Where two bands cross, the interpolation can make the crossing look like a valley.", "The sums count the calculated bands' states within 1.2 eV of the band edges, with BoltzTraP2's limit on the Fermi function's argument (fd._FD_XMAX) set to 60. For the second set, our script finds the mean squared velocity at each energy in bins of 0.005 meV, on up to eight randomly shifted k-meshes.", "BoltzTraP2 interpolated the bands from 110 k-points that symmetry leaves distinct, and misses further points near the edges by about 2 meV. The crystal's lattice planes lie up to 8.2 Å apart, so each k-point near a band edge was put on a line of 20 across the zone, at right angles to those planes. As a check, the sums were repeated with lines of half as many, and with a Fourier series that is smoother from one line to the next, each time with other random shifts. That changes the given tables of Seebeck coefficients and conductivities by 4% or less, with a coefficient's size taken as at least 86 μV/K and at most 500.", "The highest power factor is sought among the dopings of 10¹⁷ to 10²¹ per cm³ that give the coefficient the carriers' own sign, and leave the Fermi level within 0.5 eV of the gap. At 600 and 900 K it is still rising at one of those limits."]}, "run_times": {"this_property": ["r²SCAN+SOC single point with band energies, 4 runs (58 atoms, 3×3×3 k-mesh): from 15 s (bands at 4 k-points) to 88 s (bands at 47 k-points) on 16 vCPUs (AMD EPYC), summing to 2.8 min.", "Gaussian-process model of a hybrid's correction to the bands, 3 runs: 1 to 2 s each on 4 vCPUs (AMD EPYC), summing to 4 s.", "HSE06+SOC single point with band energies, 5 runs (58 atoms, 2×2×2 k-mesh, light settings): from 2.4 min to 2.8 min (both of those: bands at 6 k-points) on 32 vCPUs (AMD EPYC), summing to 13 min.", "r²SCAN+SOC single point with band energies, 2 runs (58 atoms, 3×3×3 k-mesh, bands at 43 k-points): 3.5 to 4.0 min each on 16 vCPUs (Intel Xeon).", "BoltzTraP2, band interpolation and Boltzmann transport, 3 runs (58 atoms, 27 bands): from 34 s (110 irreducible k-points) to 44 s (60 irreducible k-points) on 4 vCPUs (Intel Xeon), summing to 1.9 min.", "BoltzTraP2, band interpolation and search for valleys (58 atoms, 27 bands, 30 irreducible k-points): 3 s on 4 vCPUs (Intel Xeon).", "Together these used 9.7 vCPU-hours."]}}